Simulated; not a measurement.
{"material": "amorphous Hf₀.₈Si₀.₂O₂ on Ge", "family": "amorphous insulators on silicon, germanium and other cubic channels", "design": {"channel": "Ge", "host": "Hf", "guest": "Si", "share": 0.2, "nitrogen": 0}, "what": "one cell of amorphous Hf₀.₈Si₀.₂O₂", "formula": "Hf28O70Si7", "method": "Quenched from the melt with the learned potential PET-MAD, which also gave the vibrations, and relaxed with its cell in r²SCAN (our DFT code). The gap with vibrations is from one snapshot, so its difference from the gap at rest is noisy. A gap is at Γ. It passes over one filled level for every 20 anions, and up to as many empty ones that are spread over fewer than ten atoms. The optical permittivity is from r²SCAN in VASP.", "check_against_measurements": {"summary": "This method failed its check, against internal photoemission from one group on 12 channels and photoemission from seven groups on silicon. Between channels, a change in the insulator's conduction edge over the channel's valence edge was 0.68 eV off (root mean square), where 0.5 was allowed and predicting no change gives 0.70. A change of insulator was 0.69 eV off for electrons, against 0.64, and 0.87 for holes, against 0.92. Without silica, both were about twice as far off as predicting no change. Against internal photoemission, the conduction edges of insulators other than silica lay 0.5 eV too low on silicon, on average, and 0.5 eV too high on germanium. Barriers for holes were 0.7 eV too high on average, and Al₂O₃'s and HfO₂'s on silicon 0.9 to 2.3 eV too high. Nine of the alloy channels weren't compared, SiGe among them. The channel's gap, which the barrier for electrons subtracts, is unchecked, as are the density, the permittivity and the bonds.", "properties": {}}, "caveats": ["By our own rule, a cell is partly crystallised if its cations' strongest Bragg peak is over half a perfect crystal's. Glassy ones have 0.15 to 0.4 of it, and some lie between.", "The hybrid's gaps of these glasses can miss those of real films by about 2 eV either way. Silica's is 9.9 eV against a measured 8.9 (Afanas'ev and Stesmans, 2000)."], "quench_ps": 13.8, "partly_crystallised": false, "density_g_cm3": 7.888, "optical_permittivity_zz": 3.809, "gap_ev": {"r2scan": 4.532, "hse06": 5.609, "dielectric_dependent_pbe0": 6.488, "dielectric_dependent_pbe0_with_vibrations": 6.278}, "cations": {"Hf": {"anions_around": 6.536, "median_bond_angstrom": 2.117}, "Si": {"anions_around": 4.143, "median_bond_angstrom": 1.632}}, "largest_force_left_ev_angstrom": 0.047, "structure_from_learned_potential": {"lattice_angstrom": [[11.072, 0.0, 0.0], [0.0, 11.072, 0.0], [0.0, 0.0, 11.072]], "sites_fractional": [["O", 0.5026, 0.9572, 0.4632], ["Hf", 0.0994, 0.0844, 0.4327], ["Hf", 0.2607, 0.2903, 0.2811], ["O", 0.337, 0.6621, 0.3845], ["Hf", 0.5299, 0.3135, 0.4467], ["Hf", 0.5793, 0.8365, 0.583], ["O", 0.5855, 0.2743, 0.0799], ["O", 0.116, 0.3112, 0.6718], ["O", 0.7674, 0.1336, 0.9866], ["O", 0.1066, 0.0506, 0.6207], ["O", 0.1428, 0.2701, 0.439], ["O", 0.314, 0.0333, 0.7262], ["O", 0.7825, 0.8131, 0.0653], ["Si", 0.9627, 0.3204, 0.1285], ["O", 0.4949, 0.2465, 0.6205], ["Si", 0.108, 0.7002, 0.7456], ["Hf", 0.9987, 0.6438, 0.5147], ["Hf", 0.1753, 0.1737, 0.7668], ["Hf", 0.1662, 0.0796, 0.0925], ["Hf", 0.2427, 0.8941, 0.6288], ["O", 0.5566, 0.6728, 0.4924], ["O", 0.1087, 0.9004, 0.1414], ["O", 0.956, 0.8455, 0.5557], ["O", 0.7135, 0.833, 0.4661], ["O", 0.1883, 0.7085, 0.6172], ["Hf", 0.4709, 0.4058, 0.7096], ["Hf", 0.3884, 0.6265, 0.5481], ["O", 0.635, 0.6511, 0.9738], ["O", 0.5285, 0.0299, 0.1892], ["Si", 0.7027, 0.1174, 0.6411], ["O", 0.6939, 0.2056, 0.5209], ["O", 0.3453, 0.261, 0.7923], ["O", 0.7963, 0.0092, 0.2432], ["O", 0.9224, 0.1266, 0.4225], ["O", 0.9774, 0.0441, 0.0512], ["Hf", 0.9198, 0.8793, 0.1614], ["O", 0.6381, 0.2331, 0.3005], ["Hf", 0.8118, 0.613, 0.0604], ["Hf", 0.7715, 0.5804, 0.7282], ["O", 0.1126, 0.4994, 0.5175], ["O", 0.8532, 0.789, 0.3126], ["O", 0.9341, 0.2751, 0.9893], ["O", 0.5961, 0.0134, 0.6664], ["Hf", 0.4078, 0.2892, 0.9808], ["Hf", 0.4717, 0.1187, 0.761], ["O", 0.9308, 0.3524, 0.5169], ["O", 0.7378, 0.4411, 0.05], ["O", 0.4006, 0.7983, 0.6327], ["O", 0.297, 0.4391, 0.9433], ["Hf", 0.9514, 0.9547, 0.7103], ["O", 0.6748, 0.7553, 0.722], ["O", 0.2422, 0.9414, 0.454], ["O", 0.3222, 0.226, 0.1277], ["O", 0.0854, 0.256, 0.1782], ["O", 0.0948, 0.7082, 0.3751], ["Hf", 0.7101, 0.8144, 0.8936], ["O", 0.4055, 0.6463, 0.9093], ["Hf", 0.6809, 0.1252, 0.161], ["Hf", 0.6234, 0.4168, 0.1997], ["O", 0.294, 0.979, 0.0187], ["O", 0.9669, 0.6959, 0.1272], ["O", 0.6958, 0.5948, 0.2194], ["Hf", 0.4081, 0.0264, 0.3426], ["O", 0.9171, 0.5659, 0.358], ["O", 0.4349, 0.4499, 0.5262], ["O", 0.17, 0.1759, 0.9404], ["O", 0.8472, 0.2816, 0.2169], ["O", 0.5545, 0.8918, 0.935], ["O", 0.8164, 0.6115, 0.5521], ["O", 0.0258, 0.9425, 0.3408], ["Hf", 0.3539, 0.5803, 0.2302], ["Si", 0.5011, 0.6325, 0.0186], ["Hf", 0.741, 0.654, 0.3894], ["O", 0.8171, 0.0308, 0.6072], ["O", 0.21, 0.4638, 0.252], ["O", 0.2116, 0.6796, 0.178], ["O", 0.3365, 0.5327, 0.7209], ["O", 0.3924, 0.205, 0.3905], ["O", 0.4475, 0.409, 0.2911], ["O", 0.215, 0.0948, 0.2845], ["O", 0.6831, 0.4279, 0.3901], ["O", 0.3538, 0.8882, 0.2429], ["O", 0.6862, 0.1911, 0.765], ["Hf", 0.8164, 0.2817, 0.4033], ["Hf", 0.8542, 0.9394, 0.4243], ["Hf", 0.4432, 0.9123, 0.0719], ["Si", 0.9147, 0.1307, 0.952], ["O", 0.8441, 0.9196, 0.8408], ["O", 0.8021, 0.4203, 0.8031], ["O", 0.1728, 0.6345, 0.8574], ["O", 0.9751, 0.1151, 0.8164], ["O", 0.1052, 0.8496, 0.7647], ["O", 0.8329, 0.6577, 0.8868], ["Hf", 0.1875, 0.8348, 0.2869], ["Hf", 0.057, 0.5828, 0.2365], ["O", 0.5439, 0.3678, 0.8737], ["O", 0.9841, 0.6385, 0.705], ["Hf", 0.7149, 0.3164, 0.9124], ["O", 0.4828, 0.5062, 0.0954], ["Si", 0.2977, 0.5582, 0.8628], ["Si", 0.0753, 0.3617, 0.5412], ["O", 0.9671, 0.4668, 0.1224], ["O", 0.4756, 0.1263, 0.9338], ["O", 0.4537, 0.7258, 0.1223], ["O", 0.6064, 0.5145, 0.6909]]}, "structure_after_r2scan": {"lattice_angstrom": [[10.638, -0.061, 0.172], [-0.061, 10.813, 0.325], [0.172, 0.325, 11.568]], "sites_fractional": [["O", 0.5291, 0.9875, 0.4696], ["Hf", 0.1046, 0.0809, 0.4461], ["Hf", 0.2688, 0.2968, 0.282], ["O", 0.33, 0.6705, 0.3886], ["Hf", 0.5358, 0.3166, 0.4464], ["Hf", 0.6038, 0.8482, 0.5687], ["O", 0.5846, 0.2774, 0.0853], ["O", 0.1579, 0.2956, 0.6788], ["O", 0.7722, 0.1468, 0.9827], ["O", 0.1128, 0.0532, 0.6246], ["O", 0.166, 0.2661, 0.4472], ["O", 0.3116, 0.004, 0.7569], ["O", 0.7653, 0.8144, 0.0427], ["Si", 0.9722, 0.3262, 0.121], ["O", 0.5159, 0.2219, 0.6065], ["Si", 0.0934, 0.6892, 0.7186], ["Hf", 0.9944, 0.5613, 0.493], ["Hf", 0.1883, 0.1525, 0.7857], ["Hf", 0.163, 0.0805, 0.1178], ["Hf", 0.2503, 0.891, 0.6343], ["O", 0.5566, 0.6648, 0.491], ["O", 0.0825, 0.9178, 0.2047], ["O", 0.8176, 0.9188, 0.5704], ["O", 0.689, 0.8311, 0.4117], ["O", 0.2027, 0.7058, 0.6126], ["Hf", 0.485, 0.3751, 0.7102], ["Hf", 0.3787, 0.6172, 0.5523], ["O", 0.6216, 0.649, 0.9573], ["O", 0.5413, 0.0297, 0.1978], ["Si", 0.6716, 0.1646, 0.6444], ["O", 0.7106, 0.244, 0.5143], ["O", 0.37, 0.228, 0.8002], ["O", 0.8076, 0.0075, 0.2313], ["O", 0.9263, 0.1312, 0.4101], ["O", 0.9838, 0.0368, 0.0453], ["Hf", 0.9057, 0.8731, 0.1399], ["O", 0.6451, 0.2422, 0.3013], ["Hf", 0.8104, 0.6171, 0.0374], ["Hf", 0.7791, 0.5785, 0.7164], ["O", 0.1706, 0.4898, 0.5293], ["O", 0.8671, 0.7756, 0.2971], ["O", 0.963, 0.2763, 0.9922], ["O", 0.6107, 0.0154, 0.6782], ["Hf", 0.3791, 0.2786, 0.9779], ["Hf", 0.4854, 0.0631, 0.8096], ["O", 0.9668, 0.3646, 0.5316], ["O", 0.7352, 0.4455, 0.0466], ["O", 0.4175, 0.8006, 0.6231], ["O", 0.2676, 0.4252, 0.935], ["Hf", 0.9203, 0.9954, 0.695], ["O", 0.6737, 0.7427, 0.7127], ["O", 0.2666, 0.9451, 0.4648], ["O", 0.3282, 0.2205, 0.1411], ["O", 0.091, 0.2614, 0.1838], ["O", 0.0755, 0.6742, 0.3753], ["Hf", 0.6997, 0.8141, 0.871], ["O", 0.3753, 0.6464, 0.9162], ["Hf", 0.69, 0.143, 0.1665], ["Hf", 0.6163, 0.4244, 0.1943], ["O", 0.2746, 0.9613, 0.0458], ["O", 0.9675, 0.7021, 0.1015], ["O", 0.6937, 0.6023, 0.2044], ["Hf", 0.4202, 0.0267, 0.3482], ["O", 0.9333, 0.4839, 0.3408], ["O", 0.4331, 0.4373, 0.5379], ["O", 0.2026, 0.1752, 0.9564], ["O", 0.8495, 0.2826, 0.2064], ["O", 0.532, 0.9002, 0.9073], ["O", 0.812, 0.6061, 0.5224], ["O", 0.0363, 0.9076, 0.429], ["Hf", 0.3549, 0.5996, 0.2353], ["Si", 0.4829, 0.6348, 0.0104], ["Hf", 0.7135, 0.6483, 0.3787], ["O", 0.8209, 0.1416, 0.6702], ["O", 0.2093, 0.4733, 0.2406], ["O", 0.2072, 0.7015, 0.1896], ["O", 0.3556, 0.5236, 0.728], ["O", 0.4012, 0.2057, 0.3848], ["O", 0.4411, 0.4229, 0.2982], ["O", 0.2126, 0.0954, 0.2978], ["O", 0.6817, 0.4438, 0.3756], ["O", 0.355, 0.8903, 0.2527], ["O", 0.6271, 0.2168, 0.7782], ["Hf", 0.8399, 0.3093, 0.3908], ["Hf", 0.8508, 0.9321, 0.396], ["Hf", 0.4443, 0.9304, 0.0777], ["Si", 0.9257, 0.1385, 0.9532], ["O", 0.8316, 0.9353, 0.8335], ["O", 0.8067, 0.426, 0.8184], ["O", 0.1539, 0.6187, 0.8291], ["O", 0.9979, 0.1179, 0.8295], ["O", 0.0734, 0.8378, 0.7283], ["O", 0.8353, 0.6658, 0.8682], ["Hf", 0.1872, 0.8262, 0.3251], ["Hf", 0.0529, 0.587, 0.2189], ["O", 0.5195, 0.3889, 0.8885], ["O", 0.9776, 0.6131, 0.6686], ["Hf", 0.694, 0.3258, 0.9187], ["O", 0.4661, 0.5108, 0.0986], ["Si", 0.2862, 0.5484, 0.8535], ["Si", 0.1201, 0.3495, 0.5543], ["O", 0.9749, 0.475, 0.1032], ["O", 0.4737, 0.1064, 0.9741], ["O", 0.452, 0.7361, 0.1077], ["O", 0.63, 0.48, 0.6745]]}, "run_times": ["r²SCAN and HSE06 on the channel's crystal in our DFT code (8 atoms): 44 s on 16 vCPUs (Intel Xeon).", "melt, quench and vibrations of the glass with PET-MAD, 6 runs (105 atoms): 2,193 to 2,435 s each on 4 vCPUs (AMD EPYC).", "r²SCAN relaxation of the glass in our DFT code, 6 runs (105 atoms): 224 to 977 s each on 16 vCPUs (AMD EPYC, Intel Xeon).", "levels of the glass in our DFT code, once with HSE06 and twice with dielectric-dependent PBE0, 6 runs (105 atoms): 405 to 776 s each on 16 vCPUs (AMD EPYC, Intel Xeon).", "melt and quench of the insulator on the channel with PET-MAD, 10 runs (224 atoms): 587 to 1,553 s each on 16 vCPUs (AMD EPYC, Intel Xeon).", "r²SCAN relaxation of the stack in our DFT code, 10 runs (224 atoms): 301 to 826 s each on 16 vCPUs (AMD EPYC, Intel Xeon)."]}